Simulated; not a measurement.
{"formula": "Al2Si2O7", "space_group": "C2/c", "property": "refractive index and optical absorption", "method": {"name": "r²SCAN by independent particles, moved to HSE06's gap, without excitons, local fields, phonons or spin–orbit coupling", "program": "dft", "known_error": "In our tests on 54 crystals with direct gaps over 1.2 eV, it missed the refractive index measured below the gap by 3% on average, while Abbe numbers were about a quarter too high, and absorption near the edge was often only half the measured."}, "notes": ["The onsets share the error of HSE06's gap. In our tests on 19 crystals other than halides to which it gave over 6 eV, HSE06 missed the measured gap, mostly an edge of absorption, by 0.65 eV on average, and was usually too narrow.", "The remaining notes are on the crystal's structure and ground state.", "The gap in r²SCAN is typically 20 to 30% too narrow, by our tests."], "values": {"refractive_index_at_long_wavelengths": 1.61, "electronic_permittivity": 2.6, "refractive_index_at_589_nm": 1.62, "refractive_index_at_589_nm_by_polarisation": {"at 50° from a": 1.62, "at 28° from c": 1.63, "along b": 1.63}, "birefringence_at_long_wavelengths": 0.014, "birefringence_at_589_nm": 0.014, "abbe_number": 88, "onset_of_direct_absorption_at_1_per_μm_eV": 7.63, "onset_above_band_gap_eV": 0.44, "onset_of_direct_absorption_at_10_per_μm_eV": 8.79, "direct_absorption_at_589_nm_per_μm": 0, "efficiency_of_an_ideal_solar_cell_0.5_μm_thick_by_direct_absorption_percent": 0.0}, "measured": ["Measured on Al2Si2O7 (high-pressure phase): refractive index 1.757 (at 589 nm, mean index, synthesised above about 100 kbar, possible OH content)."], "structure": {"cell": {"a": 6.91, "b": 7.656, "c": 9.4, "beta": 111.5}, "sites": [["Al", "8f", 0.1754, 0.0743, 0.4782], ["Si", "8f", 0.2386, 0.2533, 0.7953], ["O", "4e", 0, 0.6817, 0.25], ["O", "8f", 0.1078, 0.0901, 0.1055], ["O", "8f", 0.2144, 0.4209, 0.106], ["O", "8f", 0.2192, 0.2685, 0.366]], "relaxed_in": "r²SCAN", "starting_structure": "a calculated one from the Materials Project"}, "ground_state": {"method": "r²SCAN", "program": "dft", "energy_above_hull_meV_per_atom": 8, "magnetic_order": "none"}, "notes_on_the_results": {"notes": ["Every transition is moved up by 1.12 eV, which makes the least direct gap 7.19 eV, as in HSE06. That is also its band gap.", "The transition across r²SCAN's least direct gap, at Γ, is forbidden or nearly so: its Kane energy 2|p|²/m is under 0.01 eV. The first transition at that point whose mean Kane energy is 1 eV or more lies 0.36 eV higher.", "Direct absorption that is under 1 per μm, but can still matter in a thick piece, begins at the least direct gap of 7.19 eV.", "Some polarisation reaches 1 per μm at 7.55 eV, and at 7.90 eV all of them do, a spread of 0.35 eV."]}, "run_times": {"this_property": ["HSE06 single point (22 atoms, 30 k-points): 18 s on 16 vCPUs (AMD EPYC).", "r²SCAN single point with independent-particle optics, 2 runs (22 atoms, 75 k-points): 16 s (1 k-point for the optics, 40 empty bands) and 9.5 min (59 empty bands) on 4 vCPUs (Intel Xeon).", "Together these used 44 vCPU-minutes."]}}